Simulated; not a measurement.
{"formula": "V6FeSn", "space_group": "Pm-3", "property": "plasma frequency and Fermi velocity", "method": {"name": "r²SCAN", "program": "The DFT code and BoltzTraP2 26.3.1", "known_error": "In our tests on 28 metals, its plasma frequencies missed the measured ones by 13% in the median and were mostly too high, most of all in the magnets Fe and FeSn, at 1.7 and 2.6 times the measured."}, "notes": ["BoltzTraP2 interpolated the bands from 2834 irreducible k-points. The sums over the Fermi surface are at 300 K, without spin–orbit coupling, averaged over magnetic domains. The plasma frequency is Drude's, unscreened. All electrons are taken to have one mean free path λ, which isn't calculated. Correlations that make electrons heavier are left out.", "These are the figures of the magnetic order that is given, and can change much with that order.", "The remaining notes are on the crystal's structure and ground state.", "r²SCAN puts the magnetic metals Cr, Fe and Co too low in energy beside many of their compounds, so one that has been made can seem unstable, most of all where that element is among its competing phases.", "r²SCAN can give a metal moments that are too large, or that the real one lacks, and can choose the wrong order."], "caution": "The crystal's structure or ground state is in some doubt; see the notes after the results.", "structure": {"cell": {"a": 4.809}, "sites": [["V", "6f", 0.2344, 0, 0.5], ["Fe", "1a", 0, 0, 0], ["Sn", "1b", 0.5, 0.5, 0.5]], "relaxed_in": "r²SCAN", "starting_structure": "a guess, made by putting other elements into a structure that a learned potential had relaxed, and scaling its cell"}, "values": {"plasma_frequency_eV": 2.17, "rms_fermi_velocity_1e5_m_per_s": 1.64, "resistivity_times_mean_free_path_1e-16_ohm_m2": 19.3}, "ground_state": {"method": "r²SCAN", "program": "dft", "energy_above_hull_meV_per_atom": 86, "magnetic_order": "antiferromagnetic"}, "notes_on_the_results": {"notes": ["On their own k-mesh, these sums have 0.93 states per eV and atom at the Fermi level.", "The remaining notes are on the crystal's structure and ground state.", "In its magnetic order, a distortion strains the crystal by up to 0.7%, which is averaged out in the structure that is given."]}, "run_times": {"this_property": ["r²SCAN single point with band energies, 16 runs (16 atoms, 432 k-points, spin-polarised): from 42 s (bands at 69 k-points) to 1.8 min (bands at 320 k-points) on 16 vCPUs (AMD EPYC), summing to 21 min.", "BoltzTraP2, band interpolation and Boltzmann transport, 5 runs (16 atoms): from 5 s (22 bands, 69 irreducible k-points) to 58 s (24 bands, 2,834 irreducible k-points) on 4 vCPUs (AMD EPYC), summing to 90 s.", "Together these used 5.7 vCPU-hours."]}}